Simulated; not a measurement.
{"formula": "Ag2CrF6", "space_group": "P-1", "property": "electric field gradients and quadrupole couplings", "method": {"name": "r²SCAN+U (U = 1 eV on Cr)", "program": "dft", "known_error": "In our tests on 74 crystals, none a known magnet or with a U, 83 quadrupole couplings lay typically 10% from the measured ones, but small ones can be far off, and in four salts with nearly degenerate d orbitals Fe's Mössbauer splittings were mostly 1.6 to 3 times too large."}, "notes": ["The gradients are for atoms at rest. Vzz is the tensor's principal value of largest size. A coupling is the size of eQVzz/h, for the isotope's tabulated quadrupole moment Q (Stone, IAEA, INDC(NDS)-0833, 2021). A site's number counts its element's sites in the structure's order.", "The gradients are those of the magnetic state, whose order, uneven filling of the orbitals or slight distortion can give a site a gradient or an asymmetry that the structure's symmetry forbids. Where it makes a site's atoms differ, the largest is given. An NQR line leaves out the hyperfine field of that order, which would split it.", "The remaining notes are on the crystal's structure and ground state.", "r²SCAN+U can choose the wrong magnetic order, or give one to a crystal that really has none.", "With a U, an order of the d orbitals can distort a crystal far more than it really does."], "caution": "Some of these results are doubtful; see the notes after them.", "values": {"sites": {"Ag": {"Vzz_1e21_V_per_m2": 8.59, "asymmetry": 0.28}, "Cr": {"Vzz_1e21_V_per_m2": 7.38, "asymmetry": 0.65, "Vzz_axis": "at 52° to its shortest bond (to F)", "isotope": "53Cr", "quadrupole_coupling_size_MHz": 26.8, "highest_NQR_line_MHz": 14.3}, "F1": {"Vzz_1e21_V_per_m2": 9.01, "asymmetry": 0.66}, "F2": {"Vzz_1e21_V_per_m2": -9.48, "asymmetry": 0.91}, "F3": {"Vzz_1e21_V_per_m2": 9.05, "asymmetry": 0.49}}}, "structure": {"cell": {"a": 4.797, "b": 4.957, "c": 5.663, "alpha": 108.83, "beta": 105.2, "gamma": 94.33}, "sites": [["Ag", "2i", 0.3634, 0.3655, 0.6413], ["Cr", "1a", 0, 0, 0], ["F", "2i", 0.1062, 0.7606, 0.7243], ["F", "2i", 0.2471, 0.3113, 0.0097], ["F", "2i", 0.2963, 0.9447, 0.2527]], "relaxed_in": "r²SCAN+U (U = 1 eV on Cr)", "starting_structure": "a calculated one, made by putting other elements into a structure from the Materials Project or the Crystallography Open Database and relaxing it with the learned potential PET-OMat"}, "ground_state": {"method": "r²SCAN+U", "program": "dft", "energy_above_hull_meV_per_atom": 19, "magnetic_order": "ferromagnetic", "kind_of_order_is_decided_in_this_method": false}, "notes_on_the_results": {"notes": ["By Löwdin's projections, Cr's d orbitals hold 3.96 electrons, and dxy + dx²−y² − (dxz + dyz)/2 − dz² is +0.32, with z along the axis of Vzz. These counts move charge from anions to cations, so they compare only between sites with like neighbours, and to about 0.03 electron. A positive imbalance makes Vzz more positive, but uneven p orbitals, which aren't counted, often outweigh it.", "At Ag, F1, F2 and F3, a coarser mesh of k-points may change the gradient by up to a quarter, or by 0.04 × 10²¹ V/m² where it is small.", "Where the asymmetry is near 1, Vzz's sign and axis say little.", "The remaining notes are on the crystal's structure and ground state.", "The crystal's relaxation began in space group P-31m with 9 atoms in the primitive cell, and didn't keep that symmetry.", "The magnetic order is undecided, since the lowest states are too close to rank with confidence.", "The electrons with a U may settle in several states, and this is the lowest that a search found in this cell.", "The crystal comes out as a metal with its U, which suits insulators: a U favours moments, and an order of charges or orbitals that would open a gap can be missed."]}, "run_times": {"this_property": ["r²SCAN+U single point with electric field gradients, 2 runs (18 atoms, spin-polarised): 2.5 min (440 k-points) and 5.5 min (840 k-points) on 16 vCPUs (AMD EPYC).", "r²SCAN+U single point (18 atoms, 440 k-points, spin-polarised): 2.8 min on 16 vCPUs (AMD EPYC).", "Together these used 2.9 vCPU-hours."]}}